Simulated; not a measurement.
{"formula": "MnFeZnN", "space_group": "R3m", "property": "orbital make-up of the electronic states", "method": {"name": "r²SCAN, with Löwdin's projections of the states", "program": "our DFT code", "known_error": "In our tests on 61 crystals, our DFT code and VASP agreed within 0.05 eV on a centre and 1 point on a share nine times in ten, but another choice of orbitals often changes a share by 10 to 60% of itself, and typically moves a centre by 0.1 eV, or by 0.3 for an early metal's d and 0.7 for a metal's p."}, "notes": ["Our DFT code projects the states on free atoms' orbitals, made orthogonal by Löwdin's method, and our own script averages over energy, so counts and shares are approximate.", "A shell's centre is the mean energy of the middle 80% of its filled states, over all its element's atoms, and its marks are the means around their 10% and 90% points. Its count includes its share of the bonds, so a formally empty shell has one too.", "What a shell has below the lowest energy that is counted, as in the 2s bands of N, O and F, is left out, so its count can be short.", "In our tests against measurement (in arXiv:1505.05245 and arXiv:2007.11150), r²SCAN put the d states of Zn and Cd 1.6 to 3.2 eV too high.", "Energies are from the Fermi level, and states are counted down to −12 eV, or −17 for Zn 3d. A shell may have gaps between its marks, so its centre is a mean and needn't be a level. Weight in a distant band can pull a mark far out, and the centre too.", "Densities of states are of both spins, and are converged to about 5%, except beside narrow peaks and in dips. Those at the Fermi level are averaged over about 0.1 eV, so beside a steep edge they take in its tail.", "The rest of the states lies in shells that aren't named, such as most elements' outer s, or in no orbital, as between the atoms. Most metals' empty p shells aren't projected on, so their neighbours' counts and shares take in part of that weight.", "The remaining notes are on the crystal's structure and ground state.", "r²SCAN can give a metal moments that are too large, or that the real one lacks, and can choose the wrong order.", "r²SCAN puts the magnetic metals Cr, Fe and Co too low in energy beside many of their compounds, so this crystal's energy above the hull may be too high."], "caution": "The crystal's structure or ground state is in some doubt; see the notes after the results.", "values": {"filled_shells": {"Mn 3d": {"electrons_per_atom": 5.5, "centre_eV": -3.33, "lower_mark_eV": -6.5, "upper_mark_eV": -1.2}, "Fe 3d": {"electrons_per_atom": 6.5, "centre_eV": -3.44, "lower_mark_eV": -6.5, "upper_mark_eV": -0.9}, "Zn 3d": {"electrons_per_atom": 10.0, "centre_eV": -7.55, "lower_mark_eV": -8.0, "upper_mark_eV": -7.1}, "N 2p": {"electrons_per_atom": 4.4, "centre_eV": -6.08, "lower_mark_eV": -8.1, "upper_mark_eV": -2.1}}, "states_at_the_fermi_level_per_eV_per_atom": 0.5, "mean_states_per_eV_per_atom_in_ranges_from_the_fermi_level": {"−1.5 to 0 eV": 0.44, "−0.3 to 0 eV": 0.35, "0 to 0.3 eV": 0.51, "0 to 1.5 eV": 0.7}, "shares_at_the_fermi_level_percent": {"Fe 3d": 42, "Mn 3d": 27, "N 2p": 8, "Zn 3d": 1, "the rest": 21}, "states_at_the_fermi_level_per_eV_per_atom_of_its_element": {"Mn 3d": 0.55, "Fe 3d": 0.84, "Zn 3d": 0.013, "N 2p": 0.17}}, "structure": {"cell": {"a": 2.842, "c": 19.719}, "sites": [["Mn", "3a", 0, 0, 0], ["Fe", "3a", 0, 0, 0.217], ["Zn", "3a", 0, 0, 0.4428], ["N", "3a", 0, 0, 0.6079]], "relaxed_in": "r²SCAN", "starting_structure": "a calculated one from the Alexandria database"}, "ground_state": {"method": "r²SCAN", "program": "our DFT code", "energy_above_hull_meV_per_atom": 144, "magnetic_order": "antiferromagnetic"}, "notes_on_the_results": {"notes": ["Within 1.5 eV of the Fermi level the density of states, per eV and atom and averaged over about 0.1 eV, is highest (0.98) at +1.05 eV. It stays above half of that from −0.03 to +1.48 eV. Within 1.5 eV of the Fermi level it is lowest (0.30) at −0.20 eV.", "The remaining notes are on the crystal's structure and ground state.", "In its magnetic order, a distortion strains the crystal by up to 2.1% and shifts atoms by up to 0.06 Å, which is averaged out in the structure that is given."]}, "run_times": {"this_property": ["Our DFT code, r²SCAN single point with density of states (8 atoms, 576 k-points, 3,220-point k-mesh for the density of states, spin-polarised): 79 s on 16 vCPUs (AMD EPYC)."]}}